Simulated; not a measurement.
{"formula": "SrCdF4", "space_group": "I4_1/a", "property": "refractive index and optical absorption", "method": {"name": "r²SCAN by independent particles, moved to HSE06's gap, without excitons, local fields, phonons or spin–orbit coupling", "program": "dft", "known_error": "In our tests on 54 crystals with direct gaps over 1.2 eV, it missed the refractive index measured below the gap by 3% on average, while Abbe numbers were about a quarter too high, and absorption near the edge was often only half the measured."}, "notes": ["The onsets rest on HSE06's gap, which is too narrow in such halides, and leave out excitons, which lower a real edge and so take back part of that error. In our tests on five, that gap lay from 1.5 eV under the measured edge of absorption to 0.3 above it.", "The remaining notes are on the crystal's structure and ground state.", "The gap of a halide in r²SCAN is typically 25 to 35% too narrow, by our tests."], "values": {"refractive_index_at_long_wavelengths": 1.52, "electronic_permittivity": 2.32, "refractive_index_at_589_nm": 1.53, "birefringence_at_long_wavelengths": 0.001, "birefringence_at_589_nm": 0.001, "abbe_number": 81, "onset_of_direct_absorption_at_1_per_μm_eV": 6.99, "onset_above_band_gap_eV": 0.56, "onset_of_direct_absorption_at_10_per_μm_eV": 7.36, "direct_absorption_at_589_nm_per_μm": 0, "efficiency_of_an_ideal_solar_cell_0.5_μm_thick_by_direct_absorption_percent": 0.0}, "structure": {"origin_choice": 2, "cell": {"a": 5.603, "c": 11.125}, "sites": [["Sr", "4a", 0, 0.25, 0.125], ["Cd", "4b", 0, 0.25, 0.625], ["F", "16f", 0.2456, 0.0156, 0.7476]], "relaxed_in": "r²SCAN", "starting_structure": "a calculated one, made by putting other elements into a structure from the Materials Project or the Crystallography Open Database and relaxing it with the learned potential PET-OMat"}, "ground_state": {"method": "r²SCAN", "program": "dft", "energy_above_hull_meV_per_atom": 22, "magnetic_order": "none"}, "notes_on_the_results": {"notes": ["Every transition is moved up by 1.41 eV, which makes the least direct gap 6.46 eV, as in HSE06. The band gap in HSE06 is 6.43 eV, and without phonons nothing is absorbed between the two.", "The transition across r²SCAN's least direct gap, at Γ, is forbidden or nearly so: its Kane energy 2|p|²/m is under 0.01 eV. The first transition at that point whose mean Kane energy is 1 eV or more lies 0.53 eV higher.", "Direct absorption that is under 1 per μm, but can still matter in a thick piece, begins at the least direct gap of 6.46 eV.", "The polarisations' onsets lie close together: their spread, from where one reaches 1 per μm to where all do, is 0.02 eV.", "Up to 13 eV, the mean ε₂, smoothed by 0.1 eV, has a peak of 1.1 at 9.4 eV.", "The remaining notes are on the crystal's structure and ground state.", "The crystal's structure is within 0.1 Å of space group I4_1/amd."]}, "run_times": {"this_property": ["HSE06 single point with band energies (12 atoms, 32 k-points, bands at 3 k-points): 18 s on 16 vCPUs (Intel Xeon).", "r²SCAN single point with independent-particle optics (12 atoms, 5×5×5 k-mesh, 106 bands, k·p interpolation between the k-points): 67 s on 4 vCPUs (Intel Xeon).", "r²SCAN single point with independent-particle optics (12 atoms, 5×5×5 k-mesh, 1 k-point for the optics, 34 empty bands): 15 s on 4 vCPUs (Intel Xeon).", "Together these used 10 vCPU-minutes."]}}